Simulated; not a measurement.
{"formula": "Ni2Sc2O7", "space_group": "Fd-3m", "property": "point defect", "of": {"defect": "Sc on Ni's site"}, "method": {"name": "r²SCAN supercell at one k-point, searched from several starting structures in PBEsol, corrected for its size, and set against HSE06's band edges", "program": "VASP 6.6.1, with our DFT code for the band edges and the permittivity, and pydefect 0.10.1 for the correction", "known_error": "This sort of defect wasn't checked systematically, but donors' levels deeper than 0.1 eV were 0.4 eV from measured ones on average, and anion vacancies' 0.6 eV, and localised holes were up to 0.8 eV too deep; formation energies were 0.5 eV off for Schottky and Frenkel pairs, nearly all in halides, and a like calculation of neutral oxygen vacancies was 0.8 eV off."}, "notes": ["Charges from +1 to −1 were calculated, in a supercell of 88 atoms whose images lie 9.4 Å apart. There, at one mean-value k-point, away from Γ, VASP relaxed eight defect structures with PBEsol, and then, with r²SCAN, the best at each charge that the defect held. A relaxation stops, often at its first step in the second functional, once it is predicted to gain under 4 meV more in the first or 8 meV in the second, and that gain is counted. One that runs out of steps may have up to 50 meV left. The size correction (after Kumagai and Oba) uses a static permittivity of 22.", "Where Sc has a partly filled d or f shell, its levels are less sure, since r²SCAN misplaces such a shell.", "Only the nearest neighbours are listed, so longer bonds may be left out. The host's Ni may turn high-spin beside a defect, which wasn't sought, so lower states may have been missed."], "caution": "Some of these results are doubtful; see the notes after them.", "values": {"host_band_gap_eV": 2.0, "stable_charges": [0, -1], "further_charges_may_be_stable": true, "transition_levels": [{"charges": "0/-1", "above_valence_band_eV": 0.28, "below_conduction_band_eV": 1.72}], "formation_energy_with_fermi_level_at_valence_band_top_eV": {"0": 3.27, "-1": 3.55}, "formation_energy_with_fermi_level_in_mid_gap_eV": 2.54, "growth_for_these_energies": {"chemical_potentials_from_elements_at_0_K_eV": {"Sc": -9.13, "Ni": -2.17}, "in_equilibrium_with": ["solid Sc₂O₃ from the Materials Project", "solid Ni₃O₄ (structure by analogy)"]}, "unpaired_electrons": {"0": 1, "-1": 0}}, "structure": {"origin_choice": 2, "cell": {"a": 9.449}, "sites": [["Ni", "16c", 0, 0, 0], ["Sc", "16d", 0.5, 0.5, 0.5], ["O", "8b", 0.375, 0.375, 0.375], ["O", "48f", 0.335, 0.125, 0.125]], "relaxed_in": "r²SCAN", "starting_structure": "a guess, made by putting other elements into another crystal's structure, and relaxing or resizing it with learned potentials"}, "ground_state": {"method": "r²SCAN", "program": "our DFT code", "energy_above_hull_meV_per_atom": 0, "magnetic_order": "none"}, "notes_on_the_results": {"notes": ["Aligned by the mean electrostatic potential, HSE06's valence-band top lies 0.70 eV below r²SCAN's, and its conduction-band bottom 0.39 eV above r²SCAN's, whose gap is 0.91 eV with the supercell's settings. Unless it is said below, a deep level stays put while those edges move, so its depth changes by that edge's shift.", "At the level (0/−1) the hole is localised on a single O (one with 2 Ni and 2 Sc neighbours). Its energy is taken from the orbital that it empties, in the distorted cell with that orbital filled, since r²SCAN would spread it out, and moves with the valence-band top from r²SCAN to HSE06. In our tests holes that spread this far over their neighbours came out 0.2 to 0.3 eV too deep in a cell of the usual size. So this acceptor may really be shallow. It isn't known whether the defect can turn positive, since no starting structure put a second hole into the first one's distortion.", "At a charge of −1, it has 6 O at 2.01 Å, where Ni had 6 O at 1.85 Å. At a charge of 0 the defect has the localised hole. 35% of its orbital is on one O, with 19% in all on two more O nearby. The first O's 2 bonds to Ni, of 1.84 Å, shorten by 0.02 Å, and its 2 bonds to Sc, of 2.27 to 2.32 Å, lengthen by between 0.12 and 0.23 Å.", "By these energies the crystal can't form from O₂ at 1000 K and 1 bar (−1.10 eV for O), so the growth that needs the least of that gas is taken, whether or not it is the best.", "The following capture's numbers are only for information, and aren't settled, since the carrier is loosely trapped, and in GaN such a one's emission came out 0.8 eV too low. At a charge of 0 the defect can capture an electron from the conduction-band bottom, which frees 1.72 eV. The atoms then move, by 1.5 amu^½ Å in mass-weighted distance, and give 0.31 eV to phonons, so the emission peaks at 1.42 eV. Of that relaxation, 0.09 eV is the correction for the cell's size, mostly for the ions' polarisation beyond it. The motion and its forces are only those within the cell. By the forces that set off that motion, the phonons' mean energy is 45 meV, and so the Huang–Rhys factor is 6.8. That makes the band 0.28 eV wide at half its height in the cold, and 0.33 eV at 300 K. The two states' parabolas cross 1.6 eV up, which is the classical barrier to capture without light. Any error in HSE06's gap passes into these energies.", "The remaining notes are on the crystal's structure and ground state.", "At its size, the gap in r²SCAN is typically 20 to 40% too narrow, by our tests, and can be under half the real one."]}, "run_times": {"this_property": ["Our DFT code, r²SCAN single point (22 atoms, 4×4×4 k-mesh): 8 s on 4 vCPUs (Intel Xeon).", "Our DFT code, HSE06 single point (22 atoms, 4×4×4 k-mesh): 49 s on 16 vCPUs (Intel Xeon).", "Our DFT code, r²SCAN single point with band energies (22 atoms, 5×5×5 k-mesh, bands at 4 k-points): 10 s on 4 vCPUs (Intel Xeon).", "Our DFT code, r²SCAN DFPT Γ-point phonons, permittivity and Born charges with their ground state (22 atoms, 5×5×5 k-mesh, further k-points of its own for the field's response): 97 s on 16 vCPUs (Intel Xeon).", "pydefect, finite-size charge corrections, 12 runs: 2 to 3 s each on 4 vCPUs, summing to 28 s.", "Its runs, timed or not, include those on the perfect crystal, and any on an element, but not those behind its hull of competing phases."]}}